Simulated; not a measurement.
{"formula": "Mg2Rh5AlSi2", "space_group": "P4/mbm", "property": "Bader charges", "method": {"name": "r²SCAN, with Bader's analysis of the density", "program": "our DFT code", "known_error": "In our tests on over 100 crystals, our DFT code's and VASP's mean charges of an element differed by 0.01 e in the median, and by about 0.3 e at most, in perchlorates, where our DFT code's match a calculation with all the electrons."}, "notes": ["A Bader charge is not an oxidation state: in a salt it's usually smaller, and in an alloy it also counts how the atoms share the space.", "Our own script averages the atoms' charges, and gives any maximum of the density on a bond between two like atoms of a non-metal or metalloid to those atoms.", "Electrons between the atoms, as in an electride, count as an atom's unless the density has a maximum there."], "values": {"mean_charges_e": {"Mg": 1.64, "Rh": -1.4, "Al": 1.79, "Si": 0.96}, "mean_basin_volumes_Å3": {"Mg": 5.7, "Rh": 21.4, "Al": 6.8, "Si": 9.9}}, "structure": {"cell": {"a": 9.592, "c": 3.153}, "sites": [["Mg", "4g", 0.1711, 0.6711, 0], ["Rh", "2c", 0, 0.5, 0.5], ["Rh", "8j", 0.0729, 0.2024, 0.5], ["Al", "2a", 0, 0, 0], ["Si", "4g", 0.3702, 0.8702, 0]], "relaxed_in": "r²SCAN", "starting_structure": "a calculated one from the Alexandria database"}, "ground_state": {"method": "r²SCAN", "program": "our DFT code", "energy_above_hull_meV_per_atom": 46, "magnetic_order": "none"}, "run_times": {"this_property": ["Our DFT code, r²SCAN single point with Bader charges (20 atoms, 324 k-points): 25 s on 16 vCPUs (AMD EPYC)."]}}